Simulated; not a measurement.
{"formula": "BaBi2CuS4", "space_group": "Cmcm", "property": "electric field gradients and quadrupole couplings", "method": {"name": "r²SCAN+rVV10", "program": "dft", "known_error": "In our tests on 74 crystals, 83 quadrupole couplings of various elements lay typically 10% from the measured ones, and within 25% four times in five, though small ones can be far off."}, "notes": ["The gradients are for atoms at rest. Vzz is the tensor's principal value of largest size. A coupling is the size of eQVzz/h, for the isotope's tabulated quadrupole moment Q (Stone, IAEA, INDC(NDS)-0833, 2021, and for Bi arXiv:2503.19488). A site's number counts its element's sites in the structure's order. The gradients are calculated with harder PAW data than usual, which can change the gradients at elements other than Bi by about a tenth.", "Spin–orbit coupling is left out, which can move the gradients at and beside Bi. In our tests it moved some heavy elements' by next to nothing, and Bi's in Bi₂Se₃ by over half."], "caution": "Some of these results are doubtful; see the notes after them.", "values": {"sites": {"Ba": {"Vzz_1e21_V_per_m2": -5.89, "asymmetry": 0.41, "isotope": "137Ba", "quadrupole_coupling_size_MHz": 33.6, "highest_NQR_line_MHz": 17.3}, "Bi": {"Vzz_1e21_V_per_m2": -47.0, "asymmetry": 0.08, "Vzz_axis": "at 81° to its shortest bond (to S)", "isotope": "209Bi", "quadrupole_coupling_size_MHz": 479, "highest_NQR_line_MHz": 79.8}, "Cu": {"Vzz_1e21_V_per_m2": -1.79, "asymmetry": 0.96, "isotope": "63Cu", "quadrupole_coupling_size_MHz": 9.54, "highest_NQR_line_MHz": 5.45}, "S1": {"Vzz_1e21_V_per_m2": -9.95, "asymmetry": 0.71, "isotope": "33S", "quadrupole_coupling_size_MHz": 16.7, "highest_NQR_line_MHz": 9.02}, "S2": {"Vzz_1e21_V_per_m2": -5.9, "asymmetry": 0.04, "isotope": "33S", "quadrupole_coupling_size_MHz": 9.9, "highest_NQR_line_MHz": 4.95}, "S3": {"Vzz_1e21_V_per_m2": 5.06, "asymmetry": 0.38, "isotope": "33S", "quadrupole_coupling_size_MHz": 8.49, "highest_NQR_line_MHz": 4.34}}}, "structure": {"cell": {"a": 4.369, "b": 12.823, "c": 13.891}, "sites": [["Ba", "4c", 0, 0.1178, 0.25], ["Bi", "8f", 0, 0.3728, 0.0515], ["Cu", "4c", 0, 0.851, 0.25], ["S", "4a", 0, 0, 0], ["S", "4c", 0, 0.433, 0.25], ["S", "8f", 0, 0.2665, 0.6184]], "relaxed_in": "r²SCAN+rVV10", "starting_structure": "a calculated one from the Alexandria database"}, "ground_state": {"method": "r²SCAN+rVV10", "program": "dft", "energy_above_hull_meV_per_atom": 109, "magnetic_order": "none"}, "notes_on_the_results": {"notes": ["Among the atoms of Bi, Vzz lies along 2 different directions.", "By Löwdin's projections, Bi's p orbital along the axis of Vzz holds 0.89 electrons, and the two across it 0.71 each on average. These counts move charge from anions to cations, so they compare only between sites with like neighbours, and to about 0.03 electron. In our tests an imbalance of under 0.2 electron followed the gradient poorly.", "At Ba, Cu, S1, S2 and S3, a coarser mesh of k-points may change the gradient by up to a quarter, or by 0.04 × 10²¹ V/m² where it is small.", "Where the asymmetry is near 1, Vzz's sign and axis say little.", "The remaining notes are on the crystal's structure and ground state.", "Spin–orbit coupling takes the ground state's density of states at the Fermi level from 0.15 to 0.19 per eV per atom."]}, "run_times": {"this_property": ["r²SCAN+rVV10 single point with electric field gradients, 2 runs (16 atoms, 800 eV cutoff): 61 s (240 k-points) and 67 s (576 k-points) on 16 vCPUs.", "r²SCAN+rVV10 single point (16 atoms, 240 k-points): 17 s on 16 vCPUs (AMD EPYC).", "Together these used 39 vCPU-minutes."]}}